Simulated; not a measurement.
{"formula": "NbP2O7", "space_group": "Pca2_1", "property": "relaxed structure and formation energy", "method": {"name": "r²SCAN", "program": "dft", "known_error": "On oxides and halides in our tests, it missed measured formation enthalpies by 0.07 eV per atom and volumes by 1% on average. Its competing phases and elements may have used any of our builds. Put on one zero, their energies agreed within 0.13 meV per atom in nine of ten, but about one magnetic run in fifty ended in another state."}, "notes": ["A learned potential took the relaxation's first steps, and DFT finished it. No distortion of lower symmetry was looked for, except any that an order of spins or orbitals brings, so the crystal may be unstable against one.", "The hull is built from a list of measured and predicted phases of these elements, in the same method. Most of those were relaxed by a learned potential and then loosely by DFT, which in a few left the potential's cell as it was.", "In our tests the cohesive energies of 22 transition metals missed by 0.4 eV per atom on average, and a compound carries its elements' errors in proportion.", "A label such as P1 counts that element's sites, in the structure's order.", "The formation energy is relative to bcc Nb, black P (measured enthalpies usually start from red P or else from white P, which lies higher) and O₂ molecules.", "r²SCAN can choose the wrong magnetic order, or give one to a crystal that really has none."], "caution": "Some of these results are doubtful; see the notes after them.", "structure": {"cell": {"a": 8.377, "b": 8.246, "c": 8.412}, "sites": [["Nb", "4a", 0.0078, 0.2471, 0], ["P", "4a", 0.0993, 0.3609, 0.3898], ["P", "4a", 0.1147, 0.8531, 0.1071], ["O", "4a", 0.0344, 0.7386, 0.9792], ["O", "4a", 0.0419, 0.8242, 0.2675], ["O", "4a", 0.0656, 0.3428, 0.2155], ["O", "4a", 0.0753, 0.5368, 0.4411], ["O", "4a", 0.0801, 0.0265, 0.0518], ["O", "4a", 0.2102, 0.815, 0.5976], ["O", "4a", 0.2392, 0.2988, 0.9359]], "relaxed_in": "r²SCAN", "before_relaxation": {"source": "a calculated one from the Materials Project", "space_group": "Pa-3", "cell": {"a": 8.458}, "sites": [["Nb", "4a", 0, 0, 0], ["P", "8c", 0.3919, 0.3919, 0.3919], ["O", "4b", 0.5, 0.5, 0.5], ["O", "24d", 0.0592, 0.722, 0.4235]]}}, "values": {"formation_energy_eV_per_atom": -2.471, "energy_above_hull_meV_per_atom": 31, "cohesive_energy_eV_per_atom": 5.78, "band_gap_eV": 0.41, "gap_is_direct": false, "least_direct_gap_eV": 0.48, "density_g_per_cm3": 3.05, "volume_Å3_per_atom": 14.53, "magnetic_order": "ferromagnetic", "kind_of_order_is_decided_in_this_method": false, "net_moment_μB_per_formula_unit": 1.0, "dimensions_of_bonding": 3, "is_polar": true, "nearest_neighbours_Å": {"P–O": 1.5, "Nb–O": 1.97}, "neighbours": {"Nb": "6 O at 1.97 to 2.08 Å [NbO₆ octahedron, angles 86 to 97°]", "P1 and P2": "4 O at 1.50 to 1.58 Å", "O1": "2 P at 1.58 Å (159° apart)", "O2, O3, O4, O5, O6 and O7": "1 P at 1.50 to 1.53 Å and 1 Nb at 1.97 to 2.08 Å (P–O–Nb 159 to 172°)"}, "lowest_mixture_of_other_formulas": [{"formula": "Nb2(PO4)3", "space_group": "R-3c", "share_of_atoms": 0.85, "formation_energy_eV_per_atom": -2.595, "structure_is_from": "the Materials Project"}, {"formula": "P2O5", "space_group": "Pnma", "share_of_atoms": 0.14, "formation_energy_eV_per_atom": -2.118, "structure_is_from": "the Materials Project"}, {"formula": "P", "share_of_atoms": 0.01}], "energy_above_that_mixture_meV_per_atom": 31}, "measured": ["Measured on NbP2O7 (Pa-3): volume 13.20 Å³/atom (diffraction)."], "notes_on_the_results": {"notes": ["The crystal's relaxation began in space group Pa-3 with 40 atoms in the primitive cell, and didn't keep that symmetry.", "Through its 6 O, Nb shares corners with 6 P. Through its 4 O, each P shares corners with 3 Nb and 1 P (P–O–P 159°).", "Another structure of this formula, one built by analogy with a form of VP₂O₇, in space group P2_1, lies 15 meV per atom below the crystal. That structure has a formation energy of −2.486 eV per atom and 14.1 Å³ per atom, and is listed with 20 atoms in its primitive cell. On its own mesh of k-points, that structure's gap is 0.5 eV in r²SCAN (a full calculation may find another magnetic order, and a gap that differs by about 1 eV).", "Another structure of this formula, one from the Materials Project in space group Pa-3, lies 1 meV per atom above the crystal, which counts as a tie, and has nearly the same volume.", "The magnetic order is undecided, since an order that lay near or below parallel spins in rougher runs has no final run on this structure.", "The band gap is indirect, from the zone-boundary point k = (0, 0.5, 0) to Γ. Both edges of the gap belong to the majority spin. The least direct gap within one spin lies at Γ. Here k is in the reciprocal axes of the conventional cell.", "Without a U, the gap in r²SCAN of a compound with moments on an open d shell can be several times too narrow."]}, "run_times": {"relaxation_and_ground_state": ["The learned potential PET-MAD, first guess at the structure, which DFT may not use (40 atoms): 17 s on 4 vCPUs (AMD EPYC).", "r²SCAN single point, 3 runs (40 atoms, 3×3×3 k-mesh, spin-polarised): from 26 s to 5.3 min (both of those: light settings) on 4 vCPUs, summing to 6.4 min.", "r²SCAN single point (40 atoms, 250 k-points, spin-polarised): 50 s on 16 vCPUs (AMD EPYC).", "r²SCAN relaxation (40 atoms, 5×5×5 k-mesh, spin-polarised, 7 steps): 2.4 min on 16 vCPUs (AMD EPYC).", "r²SCAN single point, 7 runs (light settings): from 8 s (40 atoms, 32 k-points) to 2.1 min (80 atoms, 16 k-points, spin-polarised) on 4 vCPUs, summing to 6.8 min.", "r²SCAN single point, 6 runs (spin-polarised): from 9 s (40 atoms, 32 k-points, light settings) to 88 s (80 atoms, 48 k-points) on 16 vCPUs (AMD EPYC), summing to 5.5 min.", "r²SCAN single point, 2 runs (spin-polarised): 4 s (40 atoms, 96 k-points) and 4 s (80 atoms, 16 k-points, light settings) on one H100 GPU.", "r²SCAN relaxation (40 atoms, 36 k-points, spin-polarised, 10 steps): 51 s on 16 vCPUs (AMD EPYC).", "r²SCAN relaxation, 2 runs (80 atoms, 18 k-points, spin-polarised): 6 s (2 steps) and 14 s (15 steps) on one H100 GPU.", "r²SCAN single point with band energies, 3 runs (40 atoms, 96 k-points, spin-polarised): from 45 s (bands at 7 k-points) to 2.4 min (bands at 72 k-points) on 16 vCPUs, summing to 4.0 min.", "Together these used 4.5 vCPU-hours and 27 s of an H100."]}}